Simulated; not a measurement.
{"formula": "CsLiZn2H6", "space_group": "C2/c", "property": "spin–orbit splittings at the band edges", "method": {"name": "r²SCAN with spin–orbit coupling", "program": "dft", "known_error": "In our tests on 11 semiconductors with no atom heavier than tellurium, r²SCAN's split-off energies were typically 5% under the measured ones (in Carrier and Wei, arXiv:cond-mat/0403409), while its gaps are usually too narrow, and its spin splittings have had only one test against measurement (Sakano et al., arXiv:1205.3005)."}, "notes": ["The bands, and so the gap, were made self-consistent with spin–orbit coupling, with no atom moved.", "The crystal has an inversion, which with time reversal keeps every level twofold, so no band's spins are split.", "Coordinates of k are in the reciprocal axes of the conventional cell.", "The remaining notes are on the crystal's structure and ground state.", "The gap in r²SCAN is typically 20 to 30% too narrow, by our tests."], "structure": {"cell": {"a": 9.942, "b": 13.39, "c": 5.11, "beta": 100.82}, "sites": [["Cs", "4e", 0, 0.205, 0.25], ["Li", "4e", 0, 0.5148, 0.25], ["Zn", "8f", 0.2472, 0.4319, 0.1185], ["H", "8f", 0.079, 0.4224, 0.057], ["H", "8f", 0.175, 0.1684, 0.7918], ["H", "8f", 0.2099, 0.0292, 0.1718]], "relaxed_in": "r²SCAN", "starting_structure": "a calculated one from the Alexandria database"}, "values": {"r²SCAN_gap_without_the_coupling_eV": 3.84, "r²SCAN_gap_with_the_coupling_eV": 3.84, "valence_top_at": "Γ", "conduction_bottom_at": "zone-boundary point k = (0, 1, 0)", "valence_spin_splitting_meV": 0, "valence_spin_splitting_coefficient_α_eV_Å": 0, "conduction_spin_splitting_meV": 0, "conduction_spin_splitting_coefficient_α_eV_Å": 0}, "ground_state": {"method": "r²SCAN", "program": "dft", "energy_above_hull_meV_per_atom": 14, "magnetic_order": "none"}, "notes_on_the_results": {"notes": ["Without the coupling, neither edge is a threefold level that lies clear of the other bands, so no split-off energy is given."]}, "run_times": {"this_property": ["r²SCAN+SOC single point with band energies (20 atoms, 36 k-points, with a search for the band edges over many further k-points): 16 s on 16 vCPUs (Intel Xeon)."]}}